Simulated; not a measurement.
{"formula": "IrN2", "space_group": "P2_1/c", "property": "quasiparticle band gap", "method": {"name": "G₀W₀ from r²SCAN with the DFT code's correction for the incomplete basis, without phonons or spin–orbit coupling, but for the values that name the coupling", "program": "The DFT code, with the basis correction from", "known_error": "In our tests on 13 compounds of Ru, Pd, Os, Ir or Pt, G₀W₀ from r²SCAN with the basis correction and the self-energy's diagonal alone missed 8 measured band gaps by 0.1 eV on average (by 13% in the median) and by 0.3 at worst, and was too wide in 5 and too narrow in 3. It lay from 0.12 eV below to 0.54 eV above the 5 measured optical gaps, which excitons can lower, and differed from them by 10% in the median. Spin–orbit coupling was included in those tests. No compound in those tests contains N, or has a measured gap over 2 eV, so the error may be larger here."}, "notes": ["For the gap with spin–orbit coupling, each band edge is moved as the coupling moves it in r²SCAN.", "Coordinates of k are in the reciprocal axes of the conventional cell."], "caution": "The crystal's structure or ground state is in some doubt; see the notes after the results.", "values": {"band_gap_eV": 0.87, "gap_type": "indirect", "valence_top_at": "zone-boundary point k = (0, 0.5, 0.5)", "conduction_bottom_at": "near k = (0.05, 0.04, −0.26)", "least_direct_gap_eV": 1.44, "least_direct_gap_at": "near k = (0.12, 0.42, −0.34)", "numerical_error_eV": 0.25, "quasiparticle_weight_at_valence_top": 0.77, "quasiparticle_weight_at_conduction_bottom": 0.76, "gap_between_the_same_states_in_r²SCAN_eV": 0.5, "gap_between_the_same_states_with_bare_exchange_eV": null, "band_gap_with_spin_orbit_eV": 0.83, "least_direct_gap_with_spin_orbit_eV": 1.41}, "structure": {"cell": {"a": 4.837, "b": 4.899, "c": 4.877, "beta": 108.02}, "sites": [["Ir", "4e", 0.2327, 0.0004, 0.2203], ["N", "4e", 0.185, 0.0977, 0.7999], ["N", "4e", 0.3249, 0.5869, 0.1585]], "relaxed_in": "r²SCAN", "starting_structure": "a calculated one from the Open Quantum Materials Database"}, "ground_state": {"method": "r²SCAN", "program": "dft", "energy_above_hull_meV_per_atom": 323, "band_gap_eV": 0.5, "band_gap_with_spin_orbit_eV": 0.46, "magnetic_order": "none"}, "notes_on_the_results": {"notes": ["On 96 k-points, with the screening and the empty bands cut off at 100 eV, G₀W₀'s gap is an unconverged 0.89 eV between the final edge states. Extrapolating the mesh, from 64 and 96 points, changes that by 0.00 eV. The DFT code's own correction for the incomplete basis, taken from two further runs on that finer mesh, one without it and one with it and with the program's own choice of bands and screening cutoff, changes it by −0.02 eV. An edge lies between the mesh's points, where the correction is interpolated. The numerical error is about ±0.25 eV, mostly from the basis. The basis's share of that error isn't measured for this crystal, but is taken as 40% of the correction, and at least 0.25 eV.", "An edge lies at a k-point that only the coarser mesh has, so the gap with bare exchange isn't given.", "The compact d levels of Ir converge very slowly with the basis in GW, so where they form a band edge, the gap rests on the DFT code's correction for that basis, and may be off by a few tenths of an eV. Its accuracy isn't established for Ir, where the error may be larger.", "As is usual, this G₀W₀ takes only the self-energy's diagonal, and linearises the quasiparticle equation. The weights Z are from the runs without the basis correction.", "The DFT code gives the quasiparticle levels and their correction for the basis, and our own scripts extrapolate them in k-points and interpolate them onto a denser mesh of k-points.", "The remaining notes are on the crystal's structure and ground state.", "Learned potentials relaxed some other structures of this formula and put them higher, and DFT didn't calculate them, so one may still be lower."]}, "run_times": {"this_property": ["G₀W₀@r²SCAN quasiparticle energies with their ground state, 2 runs (12 atoms, 304 bands, 100 eV screening cutoff): 15 s (64 k-points) and 29 s (96 k-points) on 16 vCPUs.", "r²SCAN single point with band energies, 2 runs (12 atoms, 192 k-points): 7 s (bands at 3 k-points) and 10 s (bands at 43 k-points) on 4 vCPUs (Intel Xeon 6975P-C).", "G₀W₀@r²SCAN quasiparticle energies without the basis correction, with their ground state (12 atoms, 96 k-points, 304 bands, 100 eV screening cutoff): 3.0 min on 4 vCPUs (Intel Xeon).", "G₀W₀@r²SCAN quasiparticle energies with the basis correction, with their ground state (12 atoms, 96 k-points, 222 bands, 100 eV screening cutoff): 3.8 min on 4 vCPUs (Intel Xeon).", "r²SCAN+SOC single point with band energies (12 atoms, 150 k-points, with a search for the band edges over many further k-points): 38 s on 4 vCPUs (Intel Xeon Platinum 8259CL).", "Together these used 43 vCPU-minutes."]}}